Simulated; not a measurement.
{"formula": "NbSi2", "space_group": "P6_222", "property": "dilute substitutional solute", "of": {"solute": "V"}, "method": {"name": "r²SCAN supercell, relaxed in a fixed cell and corrected for its strain", "program": "dft", "known_error": "In pure non-magnetic metals, plain r²SCAN missed 22 measured heats of solution by 0.13 eV on average and up to 0.5, 32 changes of volume by 0.6 Å³ and up to 3.8, with transition metals' the worst, and 18 bindings with a vacancy by 0.07 eV and up to 0.2, and all three heats at saturation were 0.3 to 0.7 eV too high; no compound was checked."}, "notes": ["One atom of V took the place of one of Nb or Si in a supercell of 72 atoms that repeats every 9.6 Å, and the atoms were relaxed in the fixed cell. Each of two unlike sites was calculated."], "values": {"replaces": "Nb", "heat_of_solution_from_its_element_eV": -1.1, "chemical_potential_of_the_replaced_atom_for_that_heat_from_its_element_eV": -1.61, "heat_of_solution_at_saturation_eV": 0.29, "change_of_volume_Å3_per_solute_atom": -5.5}, "structure": {"cell": {"a": 4.796, "c": 6.579}, "sites": [["Nb", "3c", 0.5, 0, 0], ["Si", "6i", 0.1584, 0.3168, 0]], "relaxed_in": "r²SCAN", "starting_structure": "a measured one from the Crystallography Open Database"}, "ground_state": {"method": "r²SCAN", "program": "dft", "energy_above_hull_meV_per_atom": 0, "magnetic_order": "none"}, "notes_on_the_results": {"notes": ["Its heat of solution on Nb is −1.10 eV, counted from bcc V (space group Im-3m), so dissolving it gives off heat. That is for the growth of the host that favours the solute most, with a chemical potential, counted from the element at 0 K, of −1.61 eV for Nb, in equilibrium with elemental Si. The heat would be 1.21 eV on Si, in the growth that favours each. So those differences needn't be site preferences. The V prefers the site of Nb to that of Si by 2.61 eV where the host is grown poorest in Nb, and the site of Nb to that of Si by 1.70 eV where it is poorest in Si. At saturation the heat on Nb is 0.29 eV, with chemical potentials, counted from the elements at 0 K, of −1.39 eV for V and −1.61 eV for Nb, in equilibrium with solid VSi₂ from the Materials Project. The higher the heat at saturation, the less dissolves.", "With the V on Nb, relaxing moves the nearest atoms: 10 Si by 0.05 Å inwards on average. The V stays on the site, and as nearest neighbours has 10 Si at 2.55 to 2.81 Å. By the cell's stress and the host's bulk modulus, each atom of V would shrink the crystal by 5.5 Å³, or 38% of a mean atom's volume. For the fixed cell's strain, 0.01 eV has been taken off its energy there. The V has next to no moment.", "On Si the V would change the volume by +2.9 Å³, and has 5 Si at 2.60 to 2.75 Å and 5 Nb at 2.64 to 2.81 Å.", "No site between the atoms was calculated. Each cell was relaxed again after the V had been pushed 0.3 Å off its place, so that no symmetry could hold it. That gained no more than 0.02 eV. A lower form may still have been missed. Zero-point motion and the entropy of vibrations are left out."]}, "run_times": {"this_property": ["Choice of a supercell: 3 s on 16 vCPUs (AMD EPYC).", "r²SCAN single point, 3 runs (9 atoms, 1,440 k-points): 15 to 34 s each on 4 vCPUs, summing to 69 s.", "r²SCAN single point, 4 runs (72 atoms): from 60 s (18 k-points, spin-polarised) to 1.8 min (180 k-points) on 16 vCPUs (AMD EPYC), summing to 5.8 min.", "r²SCAN relaxation in a fixed cell, 10 runs (72 atoms, 18 k-points): from 31 s (5 steps) to 2.5 min (spin-polarised, 6 steps) on 16 vCPUs (AMD EPYC), summing to 12 min.", "Together these used 4.9 vCPU-hours.", "Its runs, timed or not, include those on the perfect crystal, but not any shared ones behind its elements' energies and its competing phases."]}}